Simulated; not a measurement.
{"formula": "La6CS5", "space_group": "C2/m", "property": "relaxed structure and formation energy", "method": {"name": "r²SCAN", "program": "dft", "known_error": "On compounds other than oxides and halides in our tests, it missed measured formation enthalpies by 0.06 eV per atom and volumes by 1.6% on average. Its competing phases and elements may have used one too. Put on one zero, their energies agreed within 0.13 meV per atom in nine of ten, but about one magnetic run in fifty ended in another state."}, "notes": ["A learned potential took the relaxation's first steps, and DFT finished it. No distortion of lower symmetry was looked for, except any that an order of spins or orbitals brings, so the crystal may be unstable against one.", "The hull is built from a list of measured and predicted phases of these elements, in the same method. Most of those were relaxed by a learned potential and then loosely by DFT, which in a few left the potential's cell as it was.", "The states at the Fermi level are averaged over about 0.1 eV.", "A label such as La1 counts that element's sites, in the structure's order.", "Our list of phases has no other structure of this formula, so none was compared."], "values": {"formation_energy_eV_per_atom": -2.089, "energy_above_hull_meV_per_atom": 0, "cohesive_energy_eV_per_atom": 5.92, "band_gap_eV": 0.0, "states_at_fermi_level_per_eV_per_atom": 0.42, "unenhanced_sommerfeld_coefficient_mJ_per_K2_per_mol_of_atoms": 0.98, "density_g_per_cm3": 5.58, "volume_Å3_per_atom": 24.96, "magnetic_order": "none", "dimensions_of_bonding": 3, "is_polar": false, "nearest_neighbours_Å": {"La–C": 2.73, "La–S": 2.93}, "neighbours": {"La1": "1 C at 2.73 Å, 5 S (2 at 2.93, 2 at 2.96 and 1 at 3.12 Å) and 4 La (2 at 3.85 and 2 at 3.87 Å) [LaCS₅ octahedron, angles 86 to 94°]", "La2": "1 C at 2.73 Å, 5 S (4 at 2.93 and 1 at 3.07 Å) and 4 La (1 at 3.85, 1 at 3.86 and 2 at 3.87 Å) [LaCS₅ octahedron, angles 85 to 95°]", "C": "6 La at 2.73 Å", "S1": "6 La (4 at 2.93 and 2 at 3.12 Å)", "S2": "6 La at 2.93 Å", "S3": "6 La (2 at 2.93, 2 at 2.96 and 2 at 3.07 Å)"}, "lowest_mixture_of_other_formulas": [{"formula": "La4CS3", "space_group": "P2/c", "share_of_atoms": 0.667, "formation_energy_eV_per_atom": -1.909, "structure_is_from": "Alexandria"}, {"formula": "LaS", "space_group": "Fm-3m", "share_of_atoms": 0.333, "formation_energy_eV_per_atom": -2.435, "structure_is_from": "the Materials Project"}], "energy_above_that_mixture_meV_per_atom": -5}, "structure": {"cell": {"a": 7.158, "b": 12.385, "c": 7.167, "beta": 109.45}, "sites": [["La", "4i", 0.2326, 0, 0.7657], ["La", "8j", 0.2335, 0.1558, 0.2339], ["C", "2a", 0, 0, 0], ["S", "2d", 0, 0.5, 0.5], ["S", "4g", 0, 0.3335, 0], ["S", "4h", 0, 0.1712, 0.5]], "relaxed_in": "r²SCAN", "before_relaxation": {"source": "a calculated one from the Alexandria database", "space_group": "C2/m", "cell": {"a": 7.146, "b": 12.368, "c": 7.152, "beta": 109.4}, "sites": [["La", "4i", 0.2329, 0, 0.7649], ["La", "8j", 0.2338, 0.1558, 0.2342], ["C", "2a", 0, 0, 0], ["S", "2d", 0, 0.5, 0.5], ["S", "4g", 0, 0.3337, 0], ["S", "4h", 0, 0.1712, 0.5]]}}, "notes_on_the_results": {"notes": ["Through its 1 C and 5 S, each La shares edges with 12 La, and corners with 6 La (La–C/S–La 173 to 180°).", "The formation energy is relative to double hcp La, graphite and orthorhombic S₈.", "The relaxed crystal is itself among the listed phases, one from Alexandria.", "No lower state came from starting with parallel spins."]}, "run_times": {"relaxation_and_ground_state": ["The learned potential PET-MAD, first guess at the structure, which DFT may not use (12 atoms): 10 s on 4 vCPUs (Intel Xeon).", "r²SCAN single point, 2 runs (12 atoms): 20 s (5×5×5 k-mesh, light settings) and 21 s (32 k-points, spin-polarised) on 4 vCPUs (AMD EPYC).", "r²SCAN single point, 3 runs (12 atoms): from 9 s (5×5×5 k-mesh, spin-polarised, light settings) to 17 s (288 k-points) on 16 vCPUs (AMD EPYC), summing to 38 s.", "r²SCAN relaxation, 2 runs (12 atoms): 16 s (135 k-points, 5 steps) and 28 s (288 k-points, 4 steps) on 16 vCPUs (AMD EPYC).", "r²SCAN single point with band energies (12 atoms, 180 k-points, bands at 241 k-points): 22 s on 16 vCPUs (AMD EPYC).", "Together these used 31 vCPU-minutes."]}}